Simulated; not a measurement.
{"formula": "Tl3La(BO3)4", "space_group": "R32", "property": "electric field gradients and quadrupole couplings", "method": {"name": "r²SCAN", "program": "dft", "known_error": "In our tests on 74 crystals, 83 quadrupole couplings of various elements lay typically 10% from the measured ones, and within 25% four times in five, though small ones can be far off."}, "notes": ["The gradients are for atoms at rest. Vzz is the tensor's principal value of largest size. A coupling is the size of eQVzz/h, for the isotope's tabulated quadrupole moment Q (Stone, IAEA, INDC(NDS)-0833, 2021). A site's number counts its element's sites in the structure's order.", "Spin–orbit coupling is left out, which can move the gradients at and beside Tl. In our tests it moved some heavy elements' by next to nothing, and Bi's in Bi₂Se₃ by over half.", "We haven't compared a gradient at Tl with measurement, so the known error doesn't cover it.", "The remaining notes are on the crystal's structure and ground state.", "The gap in r²SCAN is typically 20 to 30% too narrow, by our tests."], "caution": "Some of these results are doubtful; see the notes after them.", "values": {"sites": {"Tl": {"Vzz_1e21_V_per_m2": -6.4, "asymmetry": 0.53}, "La": {"Vzz_1e21_V_per_m2": -9.01, "asymmetry": 0.0, "isotope": "139La", "quadrupole_coupling_size_MHz": 44.9, "highest_NQR_line_MHz": 9.62}, "B1": {"Vzz_1e21_V_per_m2": 2.7, "asymmetry": 0.0, "Vzz_axis": "along c", "isotope": "11B", "quadrupole_coupling_size_MHz": 2.65, "highest_NQR_line_MHz": 1.33}, "B2": {"Vzz_1e21_V_per_m2": 2.68, "asymmetry": 0.02, "Vzz_axis": "at 88° to its shortest bond (to O)", "isotope": "11B", "quadrupole_coupling_size_MHz": 2.63, "highest_NQR_line_MHz": 1.32}, "O1": {"Vzz_1e21_V_per_m2": -6.96, "asymmetry": 0.36, "isotope": "17O", "quadrupole_coupling_size_MHz": 4.31, "highest_NQR_line_MHz": 1.26}, "O2": {"Vzz_1e21_V_per_m2": -9.13, "asymmetry": 0.12, "isotope": "17O", "quadrupole_coupling_size_MHz": 5.65, "highest_NQR_line_MHz": 1.69}, "O3": {"Vzz_1e21_V_per_m2": -7.4, "asymmetry": 0.84, "isotope": "17O", "quadrupole_coupling_size_MHz": 4.58, "highest_NQR_line_MHz": 1.24}}}, "structure": {"cell": {"a": 10.127, "c": 8.382}, "sites": [["Tl", "9d", 0.5351, 0, 0], ["La", "3a", 0, 0, 0], ["B", "3b", 0, 0, 0.5], ["B", "9e", 0.4595, 0, 0.5], ["O", "9e", 0.5951, 0, 0.5], ["O", "9e", 0.8645, 0, 0.5], ["O", "18f", 0.0061, 0.2004, 0.1734]], "relaxed_in": "r²SCAN", "starting_structure": "a calculated one from the Alexandria database"}, "ground_state": {"method": "r²SCAN", "program": "dft", "energy_above_hull_meV_per_atom": 33, "magnetic_order": "none"}, "notes_on_the_results": {"notes": ["By Löwdin's projections, B1's p orbital along the axis of Vzz holds 0.51 electrons, and the two across it 0.63 each on average; B2's p orbital along the axis of Vzz holds 0.52 electrons, and the two across it 0.64 each on average. These counts move charge from anions to cations, so they compare only between sites with like neighbours, and to about 0.03 electron. In our tests an imbalance of under 0.2 electron followed the gradient poorly.", "Where the asymmetry is near 1, Vzz's sign and axis say little."]}, "run_times": {"this_property": ["r²SCAN single point with electric field gradients (20 atoms, 160 k-points): 30 s on 4 vCPUs (Intel Xeon).", "r²SCAN single point (20 atoms, 160 k-points): 41 s on 4 vCPUs (Intel Xeon).", "Together these used 4.7 vCPU-minutes."]}}